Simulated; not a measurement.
{"material": "amorphous SiO₂/largely crystalline HfO₂ with an oxide layer of 75% Sc and 25% Nb", "family": "dipole layers between amorphous silica and largely crystalline hafnia", "design": {"dopant": "Sc", "codopant": "Nb", "share": 25}, "added_cations_1e14_per_cm2": {"Nb": 1.81, "Sc": 5.44}, "method": "Learned potentials made this structure. NEP89 quenched the two films, and PET-MAD relaxed them, and then, with every mass set to 25 u, melted the middle of the stack at 5000 K, held it at 3200 K for 4.5 ps, cooled it to 1400 K in 9 ps and then to 100 K, and relaxed it. r²SCAN at 500 eV (PAW, Γ point, dipole correction) then relaxed it for up to 12 steps, towards 0.12 eV/Å. Atoms tagged 0 stayed where the potentials put them, and those tagged 2 moved as one body. The undoped stacks' and crystalline oxides' values were calculated beforehand in the DFT code, with the same PAW files. A threshold shift is the vacuum step of a blank, which is the same stack with a layer of HfO₂, less this stack's.", "check_against_measurements": "This method missed its check: for six elements, differences between mean shifts were 0.32 V off, where 0.25 was allowed and predicting no change gives 0.44. That supports a large change's direction, and not its size. The other quantities are unchecked. No measured shift was compared for Nb. Measured with Sc alone, in other stacks: −0.05 V for a whole film of its oxide, with fixed charge taken out (Adachi et al., ECS Transactions 11(4), 157, 2007).", "limits": "There is no silicon channel, gate metal or fixed charge, and the layer was put at the interface by hand. The potentials have no explicit long-range electrostatics. PET-MAD's energies favour large dipoles more than r²SCAN's do, so it probably exaggerates differences between layers. The slab's free faces can set its gap. The melt's height is fixed by an assumed volume for each oxide, which the added thickness mostly repeats.", "note": "This is one small glass. Its step scatters from glass to glass by 0.6 to 1.2 V, depending on the layer, so only the mean of many is a prediction. A state's shares are as the DFT code divides it among the atoms, and another division would give other shares.", "zero_of_the_shifts": "The blank only adds HfO₂ to HfO₂, which should shift nothing, yet its vacuum step lies 0.26 ± 0.05 V from that of the stack with no layer, for an unknown cause. So the zero of these shifts is unsure by about that much, and those from the blank were mostly more negative than the measured ones. This layer's mean shift is negative from the blank and positive from the stack with no layer, so the calculation doesn't show which way it moves a threshold.", "threshold_shift_of_all_cells_V": {"mean": -0.209, "standard_error": 0.058, "cells": 128, "mean_from_the_stack_with_no_layer": 0.055}, "r2SCAN": {"vacuum_step_hafnia_less_silica_eV": -1.28, "slab_gap_eV": 3.476, "highest_filled_state_shares": {"O": 0.93, "Si": 0.0, "Hf": 0.04, "Sc": 0.03, "Nb": 0.0}, "lowest_empty_state_shares": {"O": 0.32, "Si": 0.0, "Hf": 0.05, "Sc": 0.06, "Nb": 0.57}, "threshold_shift_V": 0.546, "largest_force_left_eV_per_angstrom": 0.088, "dopants": {"Nb": {"effective_coordination_number": 4.6, "oxygen_bond_angstrom": 1.913, "share_of_its_oxygens_on_Si": 0.2, "share_of_its_oxygens_on_Hf": 0.4}, "Sc": {"effective_coordination_number": 4.78, "oxygen_bond_angstrom": 2.071, "share_of_its_oxygens_on_Si": 0.37, "share_of_its_oxygens_on_Hf": 0.59}}, "Si_O_Si_bridges": 42, "oxygens_on_one_Si": 12, "O_O_bonds": 0}, "structure_from_the_learned_potentials": {"cell_angstrom": [10.5, 10.5, 29.0], "elements": "O O Si O O O O O O O Si O O O Si Si O O Si Si O O Si Si O O Si O Si Si O Si Si Si Si Si O Si Si O Si O Si O O O O O Si O O O O O O Si O O O O O O O Si O O Si O O O O O O Hf Hf Hf O O O Hf O O O O O Hf O O O Hf Hf Hf O O O Hf O O O O O Hf O O O O O O O Hf O O O O Hf O Hf O O Hf Hf O O O Hf O O O O O Hf O Hf Hf Hf Hf O Hf O O O Hf O Hf Sc O O O Sc Sc Nb Sc Sc O O O O O Nb O O O O Sc O O", "tags": "1010001011010010111101101000001110001111111110101111000010000010000101112211222121112211111212222121121221212212111112122111222222211112111222211111111111111111111111", "positions_angstrom": [[8.622, 8.645, 10.13], [10.096, 2.97, 6.115], [1.361, 9.558, 11.146], [10.276, 7.886, 8.238], [8.275, 9.634, 7.595], [0.673, 5.413, 7.356], [7.094, 3.792, 11.002], [6.567, 9.819, 5.45], [0.641, 5.995, 9.668], [0.38, 10.139, 12.287], [7.968, 6.648, 6.464], [7.026, 3.847, 19.946], [10.433, 0.871, 7.659], [6.603, 4.826, 8.456], [8.488, 7.393, 11.154], [10.237, 1.318, 6.105], [4.369, 0.283, 16.317], [0.344, 3.988, 14.213], [6.363, 4.734, 12.176], [2.531, 7.056, 12.276], [8.426, 7.992, 5.608], [3.528, 3.105, 11.099], [3.499, 4.061, 12.4], [3.906, 7.888, 8.014], [3.977, 7.749, 12.076], [9.047, 0.356, 5.48], [1.273, 0.52, 8.49], [5.052, 3.951, 6.634], [8.095, 9.594, 5.982], [8.754, 8.41, 8.546], [5.823, 5.788, 10.988], [4.181, 9.02, 11.068], [3.002, 2.79, 9.603], [2.573, 0.771, 5.95], [4.541, 2.48, 7.085], [5.128, 10.182, 6.115], [7.117, 5.616, 18.06], [1.634, 3.154, 14.703], [6.664, 9.43, 12.729], [9.585, 6.913, 12.211], [6.947, 5.099, 9.983], [8.938, 3.946, 16.468], [0.832, 0.6, 16.016], [1.907, 3.922, 9.208], [1.585, 1.102, 17.345], [2.347, 10.496, 7.386], [5.036, 4.248, 12.935], [4.578, 6.407, 7.865], [0.36, 4.356, 9.652], [2.706, 5.447, 12.06], [8.226, 6.058, 10.266], [10.402, 3.997, 11.148], [7.896, 7.128, 8.033], [5.435, 1.147, 6.797], [3.135, 2.264, 6.289], [9.962, 4.317, 7.077], [6.184, 8.962, 14.221], [4.354, 2.448, 8.691], [2.32, 7.533, 7.775], [6.473, 6.124, 6.107], [8.878, 5.3, 6.354], [1.109, 0.936, 5.27], [4.19, 8.491, 9.515], [0.96, 6.769, 8.25], [9.624, 3.639, 8.524], [4.681, 8.892, 7.0], [5.628, 5.337, 7.257], [2.03, 1.524, 9.471], [3.78, 10.468, 5.191], [2.934, 10.045, 11.274], [1.989, 3.788, 16.195], [0.867, 9.89, 9.619], [5.686, 5.595, 21.799], [6.94, 2.093, 23.38], [8.483, 3.788, 18.381], [5.786, 2.179, 19.643], [8.409, 5.597, 21.985], [5.686, 2.093, 21.798], [5.648, 0.344, 23.755], [5.665, 9.245, 16.194], [5.647, 7.35, 23.754], [9.836, 0.251, 20.224], [1.736, 7.356, 20.029], [2.056, 5.697, 18.184], [0.394, 3.845, 23.746], [9.525, 7.345, 22.273], [1.846, 0.429, 19.815], [9.758, 7.337, 20.099], [4.813, 7.259, 16.119], [3.253, 0.179, 18.28], [8.362, 0.289, 17.71], [6.943, 9.092, 23.38], [6.892, 2.444, 17.87], [3.161, 2.096, 21.994], [5.689, 9.09, 21.796], [9.523, 3.845, 22.272], [0.394, 0.344, 23.747], [7.031, 0.348, 19.386], [8.41, 9.094, 21.986], [4.479, 3.878, 20.096], [7.812, 0.045, 12.87], [4.273, 7.348, 22.284], [9.373, 8.733, 14.459], [8.09, 7.343, 23.803], [2.835, 3.845, 23.806], [4.553, 7.3, 20.142], [5.647, 3.847, 23.755], [1.738, 3.515, 19.341], [8.088, 3.845, 23.798], [1.685, 9.094, 23.38], [9.729, 5.65, 18.195], [0.393, 7.345, 23.747], [6.957, 0.409, 16.235], [9.815, 3.859, 20.106], [5.839, 5.549, 19.757], [4.285, 2.202, 18.068], [0.454, 1.922, 19.7], [0.436, 5.589, 21.79], [9.854, 6.218, 14.553], [1.687, 5.593, 23.378], [6.942, 5.595, 23.38], [0.708, 7.076, 16.478], [4.547, 0.358, 20.052], [7.093, 7.385, 19.892], [9.524, 0.346, 22.274], [3.158, 9.098, 21.994], [2.834, 0.346, 23.809], [3.159, 5.597, 21.992], [0.433, 2.093, 21.792], [8.09, 0.344, 23.801], [4.274, 0.346, 22.285], [7.112, 8.793, 17.699], [8.506, 7.362, 18.471], [0.639, 9.135, 19.659], [5.953, 9.123, 19.664], [4.275, 3.847, 22.283], [9.598, 9.123, 18.181], [3.094, 3.984, 18.006], [7.334, 7.968, 12.208], [0.435, 9.09, 21.792], [8.406, 2.094, 21.986], [1.687, 2.094, 23.378], [2.833, 7.345, 23.807], [0.661, 5.618, 19.678], [9.574, 0.06, 13.707], [9.445, 1.955, 18.336], [7.571, 5.212, 13.155], [9.701, 0.552, 15.99], [10.44, 5.052, 16.108], [5.62, 1.989, 16.408], [0.602, 7.899, 14.916], [9.726, 4.921, 12.751], [3.168, 7.37, 18.599], [4.609, 9.043, 18.156], [7.371, 6.624, 15.765], [1.979, 7.217, 13.802], [1.27, 9.635, 15.412], [2.079, 9.028, 18.166], [5.872, 5.759, 16.463], [5.533, 9.752, 11.604], [1.201, 1.592, 14.761], [1.528, 7.911, 11.311], [2.84, 3.3, 13.656], [8.133, 7.139, 14.035], [4.58, 5.512, 18.091], [5.383, 4.044, 15.903]]}, "structure_after_r2SCAN": {"cell_angstrom": [10.5, 10.5, 29.0], "elements": "O O Si O O O O O O O Si O O O Si Si O O Si Si O O Si Si O O Si O Si Si O Si Si Si Si Si O Si Si O Si O Si O O O O O Si O O O O O O Si O O O O O O O Si O O Si O O O O O O Hf Hf Hf O O O Hf O O O O O Hf O O O Hf Hf Hf O O O Hf O O O O O Hf O O O O O O O Hf O O O O Hf O Hf O O Hf Hf O O O Hf O O O O O Hf O Hf Hf Hf Hf O Hf O O O Hf O Hf Sc O O O Sc Sc Nb Sc Sc O O O O O Nb O O O O Sc O O", "tags": "1010001011010010111101101000001110001111111110101111000010000010000101112211222121112211111212222121121221212212111112122111222222211112111222211111111111111111111111", "positions_angstrom": [[8.64, 8.581, 10.14], [10.096, 2.97, 6.115], [1.285, 9.458, 11.099], [10.276, 7.886, 8.238], [8.275, 9.634, 7.595], [0.673, 5.413, 7.356], [7.012, 3.739, 11.008], [6.567, 9.819, 5.45], [0.615, 5.964, 9.652], [0.252, 9.926, 12.233], [7.968, 6.648, 6.464], [6.516, 3.448, 19.76], [10.433, 0.871, 7.659], [6.603, 4.826, 8.456], [8.523, 7.317, 11.156], [10.237, 1.318, 6.105], [3.954, -0.06, 16.09], [0.238, 3.897, 14.078], [6.226, 4.679, 12.148], [2.416, 6.938, 12.158], [8.426, 7.992, 5.608], [3.514, 3.028, 11.073], [3.373, 3.951, 12.377], [3.906, 7.888, 8.014], [3.88, 7.613, 12.018], [9.047, 0.356, 5.48], [1.273, 0.52, 8.49], [5.052, 3.951, 6.634], [8.095, 9.594, 5.982], [8.754, 8.41, 8.546], [5.766, 5.744, 10.949], [4.08, 8.93, 11.068], [2.99, 2.769, 9.578], [2.573, 0.771, 5.95], [4.541, 2.48, 7.085], [5.128, 10.182, 6.115], [6.72, 5.133, 17.884], [1.439, 2.944, 14.564], [6.576, 9.243, 12.675], [9.613, 6.814, 12.21], [6.924, 5.056, 9.991], [8.877, 3.558, 16.303], [0.468, 0.426, 15.88], [1.893, 3.895, 9.188], [1.17, 0.904, 17.246], [2.347, 10.496, 7.386], [4.893, 4.22, 12.907], [4.578, 6.407, 7.865], [0.345, 4.33, 9.64], [2.574, 5.321, 12.007], [8.228, 5.97, 10.288], [10.367, 3.946, 11.12], [7.896, 7.128, 8.033], [5.435, 1.147, 6.797], [3.135, 2.264, 6.289], [9.962, 4.317, 7.077], [6.07, 8.628, 14.109], [4.354, 2.448, 8.691], [2.32, 7.533, 7.775], [6.473, 6.124, 6.107], [8.878, 5.3, 6.354], [1.109, 0.936, 5.27], [4.15, 8.488, 9.503], [0.96, 6.769, 8.25], [9.624, 3.639, 8.524], [4.681, 8.892, 7.0], [5.628, 5.337, 7.257], [2.033, 1.496, 9.483], [3.78, 10.468, 5.191], [2.845, 9.956, 11.32], [1.791, 3.471, 16.076], [0.841, 9.879, 9.586], [5.146, 5.21, 21.547], [6.4, 1.708, 23.128], [8.089, 3.425, 18.088], [5.401, 1.783, 19.407], [7.869, 5.212, 21.734], [5.146, 1.709, 21.546], [5.108, -0.041, 23.503], [5.259, 8.913, 15.995], [5.107, 6.965, 23.503], [9.306, -0.146, 19.958], [1.213, 7.008, 19.77], [1.611, 5.248, 18.053], [-0.146, 3.461, 23.495], [8.985, 6.96, 22.022], [1.354, 0.039, 19.634], [9.21, 6.974, 19.853], [4.543, 6.885, 15.717], [2.803, -0.183, 18.083], [7.926, -0.061, 17.518], [6.403, 8.707, 23.128], [6.513, 2.099, 17.625], [2.621, 1.711, 21.743], [5.149, 8.706, 21.545], [8.983, 3.46, 22.02], [-0.146, -0.04, 23.496], [6.523, 0.007, 19.18], [7.87, 8.71, 21.735], [3.944, 3.548, 19.822], [7.642, -0.082, 12.853], [3.733, 6.963, 22.033], [9.146, 8.532, 14.395], [7.55, 6.959, 23.552], [2.295, 3.461, 23.555], [4.019, 6.923, 19.88], [5.107, 3.463, 23.504], [1.262, 3.125, 19.248], [7.548, 3.46, 23.547], [1.146, 8.709, 23.128], [9.359, 5.429, 17.888], [-0.147, 6.96, 23.496], [6.543, 0.076, 16.027], [9.294, 3.545, 19.828], [5.388, 5.18, 19.52], [3.918, 1.823, 17.853], [0.011, 1.528, 19.468], [-0.103, 5.204, 21.539], [9.61, 6.061, 14.61], [1.147, 5.208, 23.127], [6.402, 5.21, 23.128], [0.839, 6.823, 16.286], [4.037, -0.055, 19.809], [6.561, 6.988, 19.59], [8.984, -0.039, 22.022], [2.618, 8.713, 21.743], [2.294, -0.039, 23.558], [2.619, 5.212, 21.741], [-0.107, 1.708, 21.541], [7.55, -0.041, 23.55], [3.735, -0.039, 22.034], [6.611, 8.527, 17.55], [7.986, 6.997, 18.135], [0.11, 8.76, 19.423], [5.427, 8.725, 19.42], [3.735, 3.463, 22.031], [9.135, 8.731, 17.872], [2.715, 3.577, 18.013], [7.314, 7.835, 12.153], [-0.104, 8.706, 21.541], [7.867, 1.71, 21.734], [1.148, 1.71, 23.127], [2.293, 6.961, 23.556], [0.144, 5.274, 19.465], [9.414, -0.143, 13.634], [8.986, 1.566, 18.149], [7.405, 5.148, 13.163], [9.345, 0.349, 15.821], [10.331, 4.813, 16.055], [5.224, 1.642, 16.172], [0.407, 7.671, 14.785], [9.586, 4.837, 12.69], [2.611, 7.018, 18.307], [4.109, 8.631, 17.875], [7.169, 6.466, 15.923], [1.808, 7.141, 13.646], [0.944, 9.469, 15.298], [1.587, 8.729, 17.972], [5.532, 5.413, 16.26], [5.44, 9.63, 11.595], [0.881, 1.413, 14.62], [1.495, 7.813, 11.138], [2.696, 3.09, 13.564], [7.855, 7.001, 14.122], [4.195, 5.173, 17.775], [5.247, 3.712, 15.613]]}, "run_times": ["melt and quench of 2 cells with the learned potential PET-MAD, 64 runs (166 atoms): 2,977 to 4,756 s each on 4 vCPUs (AMD EPYC, Intel Xeon).", "r²SCAN relaxation, 128 runs (166 atoms): 106 to 1,069 s each on 16 vCPUs (AMD EPYC, Intel Xeon).", "HSE06 single point, 4 runs (166 atoms): 467 to 502 s each on 16 vCPUs (AMD EPYC)."]}